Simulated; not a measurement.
{"material": "HfGe₂ on 6H-SiC(000-1)", "family": "contacts to silicon carbide", "design": {"semiconductor": "6H-SiC", "face": "(000-1)", "contact": "HfGe2"}, "name": "HfGe₂ on 6H-SiC(000-1)", "semiconductor": "6H-SiC", "semiconductor_face": "(000-1)", "contact": "HfGe2", "contact_structure": "C49", "contact_space_group": "Cmcm", "spin": "none, so any magnetic order is left out", "terminating_element": null, "segregated_element": null, "method": "Periodic cells of alternating semiconductor and contact, each with two interfaces and its own orientation of the contact, which takes the strain. The learned potential PET-MAD chose each cell's endings and arrangement. Our DFT code then relaxed all but the semiconductor's middle in r²SCAN (PAW, 480 eV). A barrier joins r²SCAN's Fermi level to the bulk's HSE06 band edges through the electrostatic potential in that middle, with spin–orbit coupling in the valence edge. It is the named face's, and the interface energy is the mean of that face's and the opposite one's. The interface energy is against the bulk semiconductor and the strained contact, whose strain energy is the learned potential's, at the chemical potentials given, which are in the middle of any range that is left free, and against the pure element for any added atoms. That with no reservoir has each cell at the potentials that favour it least, of those that the two crystals allow. A relaxation has settled once its forces are under 0.12 eV/Å and the next step promises under 0.03 eV, or once they are under 0.35 eV/Å and two steps have gained under 0.03 eV.", "check_against_measurements": {"summary": "This method failed its comparison with measurements on such contacts. Against 8 published barriers of cleanly laid or reacted contacts on bare 6H-SiC, it was 0.39 eV off (root mean square), and 0.18 eV too high on average. Seven more, on oxygen-covered 3C-SiC, were 0.71 eV too low. Over all 15, the difference between two contacts was 0.51 eV off, which is worse than the 0.41 eV of predicting none, and had the right sign in only 12 of 23 pairs that differ by 0.2 eV or more. Most compounds, and interface energies, are unchecked. The calculated gaps are 0.11 to 0.14 eV under the measured ones in Hara's thesis (Kyoto University). So these values are this method's, and aren't known to be a real contact's.", "properties": {}}, "notes": ["with one cell, the barrier is that of the arrangement found, and another search could give a different one", "on this polar face the barrier is rough, as the potential's slope in the semiconductor's middle is followed in a straight line to the face", "every interface is clean and at 0 K; the search lets the outer 3 to 4 Å of each crystal mix, which for a reactive metal can take up most or all of the contact, as that may be only 11 Å thick", "the search is short and can miss the lowest arrangement, and the barriers have no image lowering or band bending", "the k-mesh is shifted to leave out the zone's centre, so states at a band's very edge aren't sampled; a negative barrier means that the Fermi level lies in the band, and its size is rough", "VASP supplied the band edges' small steps from the k-mesh to the true extrema, and the spin–orbit shift", "the search could add or remove outer atoms, so the element that meets the contact needn't be the one that usually ends this face"], "electron_barrier_eV": 1.21, "hole_barrier_eV": 1.7, "hse06_band_gap_eV": 2.91, "interface_energy_J_per_m2": 1.41, "interface_energy_with_no_reservoir_J_per_m2": 1.55, "values_are": "means over the cells", "cells_without_a_result": 0, "barrier_standard_error_eV": 0.27, "barrier_standard_error_is": "from the 0.27 eV by which such a contact's cells usually scatter", "chemical_potentials_against_the_elements_eV": {"Si": -0.36, "C": -0.36, "Hf": -0.72, "Ge": -0.36}, "cells": [{"contact_face": "(010)", "contact_strains_percent": [0.1, -3.9], "area_angstrom2": 41.0, "formula": "C45Ge22Hf12Si45", "electron_barrier_eV": 1.21, "hole_barrier_eV": 1.7, "interface_energy_J_per_m2": 1.41, "rough_electron_barrier_at_the_opposite_face_eV": 0.83, "k_mesh": [6, 4, 1], "largest_force_eV_per_angstrom": 0.105, "relaxation_settled": true, "thickest_mixed_layer_angstrom": 0.0, "contact_atoms": 34, "contact_atoms_over_3.6_angstrom_from_the_semiconductors": 24, "structure_from_the_learned_potential": {"lattice_angstrom": [[4.615, 2.664, 0.0], [-6.153, 5.329, 0.0], [-1.971, 0.101, 37.906]], "species": ["Ge", "Ge", "Ge", "Hf", "Hf", "Hf", "Ge", "Ge", "Ge", "Ge", "Ge", "Si", "Si", "Si", "Si", "Si", "C", "C", "C", "C", "C", "Si", "Si", "Si", "Si", "Si", "C", "C", "C", "C", "C", "Si", "Si", "Si", "Si", "Si", "C", "C", "C", "C", "C", "Si", "Si", "Si", "Si", "Si", "C", "C", "C", "C", "C", "Si", "Si", "Si", "Si", "Si", "C", "C", "C", "C", "C", "Si", "Si", "Si", "Si", "Si", "C", "C", "C", "C", "C", "Si", "Si", "Si", "Si", "Si", "C", "C", "C", "C", "C", "Si", "Si", "Si", "Si", "Si", "C", "C", "C", "C", "C", "Si", "Si", "Si", "Si", "Si", "C", "C", "C", "C", "C", "Hf", "Hf", "Hf", "Ge", "Ge", "Ge", "Ge", "Ge", "Hf", "Hf", "Hf", "Ge", "Ge", "Ge", "Ge", "Ge", "Ge", "Hf", "Hf", "Hf", "Ge", "Ge", "Ge"], "cartesian_positions_angstrom": [[-1.117, 1.14, -15.713], [-3.722, 5.553, -15.632], [-0.12, 4.675, -15.596], [1.204, 2.471, -14.929], [-1.423, 6.913, -14.883], [-2.417, 3.329, -14.882], [-0.297, 1.595, -12.848], [-4.312, 4.046, -12.786], [-1.734, 4.912, -12.782], [2.988, 1.915, -12.778], [1.618, 4.302, -12.779], [-0.025, 1.761, -10.414], [-1.544, 4.479, -10.391], [-4.587, 4.421, -10.39], [3.065, 1.797, -10.375], [1.549, 4.424, -10.378], [-4.621, 6.209, -9.794], [-0.012, 3.553, -9.797], [-3.056, 3.545, -9.764], [-1.536, 6.242, -9.764], [3.075, 3.554, -9.731], [-4.619, 6.216, -7.878], [-0.005, 3.552, -7.879], [-3.069, 3.553, -7.865], [-1.536, 6.226, -7.864], [3.077, 3.554, -7.853], [-3.077, 5.332, -7.259], [0.002, 5.329, -7.26], [1.533, 2.663, -7.259], [-6.15, 5.332, -7.244], [-1.536, 2.667, -7.245], [-3.076, 5.331, -5.352], [-1.536, 2.667, -5.347], [0.001, 5.328, -5.352], [0.003, 0.002, -5.346], [1.537, 2.664, -5.352], [1.54, 0.889, -4.723], [-3.077, 3.554, -4.725], [-1.537, 6.217, -4.725], [3.076, 3.552, -4.724], [0.001, 3.553, -4.723], [1.538, 0.888, -2.831], [-3.077, 3.553, -2.831], [-1.538, 6.217, -2.831], [3.077, 3.553, -2.831], [0.0, 3.553, -2.831], [0.0, 1.776, -2.204], [-4.615, 4.441, -2.204], [-3.077, 7.105, -2.204], [1.538, 4.441, -2.204], [-1.538, 4.441, -2.204], [0.0, 1.776, -0.317], [-4.615, 4.441, -0.317], [-3.077, 7.105, -0.317], [1.538, 4.441, -0.317], [-1.538, 4.441, -0.317], [-3.077, 5.329, 0.307], [-1.538, 2.664, 0.307], [0.0, 5.329, 0.307], [0.0, 0.0, 0.307], [1.538, 2.664, 0.307], [-3.077, 5.329, 2.2], [-1.538, 2.664, 2.2], [0.0, 5.329, 2.2], [0.0, 0.0, 2.2], [1.538, 2.664, 2.2], [0.0, 1.776, 2.831], [-4.615, 4.441, 2.831], [-3.077, 7.105, 2.831], [1.538, 4.441, 2.831], [-1.538, 4.441, 2.831], [-0.0, 1.776, 4.722], [-4.613, 4.438, 4.721], [-3.076, 7.104, 4.716], [1.535, 4.441, 4.718], [-1.538, 4.434, 4.717], [1.542, 0.888, 5.347], [-3.074, 3.55, 5.356], [-1.539, 6.207, 5.338], [3.07, 3.555, 5.342], [0.0, 3.552, 5.357], [-1.544, 6.196, 7.217], [3.058, 3.556, 7.224], [1.538, 0.885, 7.234], [-3.064, 3.551, 7.248], [0.005, 3.556, 7.25], [4.591, 2.646, 7.783], [0.007, 5.343, 7.868], [-3.078, 5.321, 7.875], [-1.52, 2.659, 7.885], [1.533, 2.664, 7.879], [-1.584, 7.95, 9.627], [0.038, 5.378, 9.764], [-3.136, 5.344, 9.792], [-1.452, 2.65, 9.802], [1.518, 2.597, 9.793], [-4.724, 6.146, 10.336], [-1.568, 6.233, 10.421], [3.099, 3.51, 10.434], [-2.98, 3.543, 10.439], [0.041, 3.636, 10.458], [-1.549, 4.686, 12.157], [1.691, 4.095, 12.189], [0.171, 0.213, 12.238], [-4.078, 3.759, 12.633], [-0.35, 2.523, 13.44], [2.25, 1.782, 13.45], [-1.522, 6.523, 14.422], [-2.637, 2.978, 14.575], [-3.852, 5.223, 15.395], [3.303, 3.425, 15.41], [-0.334, 4.34, 15.443], [0.22, 6.116, 17.566], [-0.81, 2.546, 17.536], [2.793, 1.671, 17.528], [1.488, 3.865, 17.519], [0.502, 0.358, 17.507], [-2.091, 4.782, 17.571], [-2.614, 2.994, 19.72], [0.993, 2.108, 19.72], [-1.565, 6.555, 19.726], [-0.314, 4.323, 20.49], [3.31, 3.443, 20.452], [-3.872, 5.222, 20.526]]}, "structure_relaxed_in_r2scan": {"lattice_angstrom": [[4.615, 2.664, 0.0], [-6.153, 5.329, 0.0], [-1.938, 0.047, 37.959]], "species": ["Ge", "Ge", "Ge", "Hf", "Hf", "Hf", "Ge", "Ge", "Ge", "Ge", "Ge", "Si", "Si", "Si", "Si", "Si", "C", "C", "C", "C", "C", "Si", "Si", "Si", "Si", "Si", "C", "C", "C", "C", "C", "Si", "Si", "Si", "Si", "Si", "C", "C", "C", "C", "C", "Si", "Si", "Si", "Si", "Si", "C", "C", "C", "C", "C", "Si", "Si", "Si", "Si", "Si", "C", "C", "C", "C", "C", "Si", "Si", "Si", "Si", "Si", "C", "C", "C", "C", "C", "Si", "Si", "Si", "Si", "Si", "C", "C", "C", "C", "C", "Si", "Si", "Si", "Si", "Si", "C", "C", "C", "C", "C", "Si", "Si", "Si", "Si", "Si", "C", "C", "C", "C", "C", "Hf", "Hf", "Hf", "Ge", "Ge", "Ge", "Ge", "Ge", "Hf", "Hf", "Hf", "Ge", "Ge", "Ge", "Ge", "Ge", "Ge", "Hf", "Hf", "Hf", "Ge", "Ge", "Ge"], "cartesian_positions_angstrom": [[-1.107, 1.131, -15.692], [-3.724, 5.552, -15.657], [-0.131, 4.645, -15.626], [1.206, 2.461, -14.898], [-1.404, 6.885, -14.86], [-2.438, 3.33, -14.887], [-0.296, 1.632, -12.817], [-4.306, 3.996, -12.771], [-1.817, 4.94, -12.774], [2.985, 1.892, -12.771], [1.656, 4.342, -12.765], [-0.021, 1.762, -10.406], [-1.554, 4.476, -10.398], [-4.592, 4.408, -10.394], [3.067, 1.796, -10.382], [1.554, 4.427, -10.376], [-4.618, 6.201, -9.791], [-0.012, 3.559, -9.796], [-3.058, 3.543, -9.75], [-1.54, 6.237, -9.754], [3.076, 3.551, -9.723], [-4.618, 6.21, -7.882], [-0.006, 3.553, -7.883], [-3.068, 3.55, -7.863], [-1.538, 6.226, -7.866], [3.077, 3.553, -7.853], [-3.076, 5.33, -7.25], [0.001, 5.329, -7.252], [1.532, 2.661, -7.255], [-6.151, 5.331, -7.238], [-1.534, 2.665, -7.238], [-3.077, 5.328, -5.352], [-1.535, 2.666, -5.347], [-0.001, 5.329, -5.352], [0.003, 0.002, -5.348], [1.534, 2.662, -5.354], [1.541, 0.888, -4.72], [-3.077, 3.551, -4.722], [-1.54, 6.218, -4.721], [3.075, 3.551, -4.722], [0.002, 3.554, -4.72], [1.538, 0.888, -2.831], [-3.077, 3.553, -2.831], [-1.538, 6.217, -2.831], [3.077, 3.553, -2.831], [0.0, 3.553, -2.831], [0.0, 1.776, -2.204], [-4.615, 4.441, -2.204], [-3.077, 7.105, -2.204], [1.538, 4.441, -2.204], [-1.538, 4.441, -2.204], [0.0, 1.776, -0.317], [-4.615, 4.441, -0.317], [-3.077, 7.105, -0.317], [1.538, 4.441, -0.317], [-1.538, 4.441, -0.317], [-3.077, 5.329, 0.307], [-1.538, 2.664, 0.307], [0.0, 5.329, 0.307], [0.0, 0.0, 0.307], [1.538, 2.664, 0.307], [-3.077, 5.329, 2.2], [-1.538, 2.664, 2.2], [0.0, 5.329, 2.2], [0.0, 0.0, 2.2], [1.538, 2.664, 2.2], [0.0, 1.776, 2.831], [-4.615, 4.441, 2.831], [-3.077, 7.105, 2.831], [1.538, 4.441, 2.831], [-1.538, 4.441, 2.831], [-0.0, 1.781, 4.722], [-4.612, 4.438, 4.722], [-3.078, 7.105, 4.718], [1.538, 4.442, 4.72], [-1.537, 4.438, 4.72], [1.537, 0.889, 5.345], [-3.072, 3.551, 5.352], [-1.539, 6.213, 5.338], [3.073, 3.554, 5.34], [0.002, 3.557, 5.354], [-1.541, 6.203, 7.222], [3.063, 3.558, 7.226], [1.539, 0.89, 7.233], [-3.063, 3.552, 7.249], [0.006, 3.561, 7.252], [4.597, 2.655, 7.802], [0.006, 5.349, 7.867], [-3.078, 5.327, 7.861], [-1.516, 2.657, 7.876], [1.534, 2.666, 7.874], [-1.588, 7.954, 9.652], [0.04, 5.38, 9.774], [-3.138, 5.343, 9.771], [-1.478, 2.648, 9.793], [1.52, 2.603, 9.788], [-4.705, 6.16, 10.367], [-1.569, 6.239, 10.422], [3.08, 3.501, 10.454], [-2.991, 3.551, 10.401], [0.024, 3.631, 10.436], [-1.684, 4.676, 12.11], [1.584, 4.047, 12.217], [0.211, 0.213, 12.251], [-4.178, 3.66, 12.935], [-0.681, 2.519, 13.288], [1.572, 1.937, 13.996], [-1.662, 6.439, 14.375], [-2.629, 2.924, 14.767], [-3.883, 5.136, 15.467], [3.354, 3.368, 15.424], [-0.291, 4.261, 15.451], [0.231, 6.038, 17.613], [-0.779, 2.482, 17.59], [2.825, 1.599, 17.603], [1.534, 3.801, 17.57], [0.508, 0.276, 17.57], [-2.056, 4.711, 17.613], [-2.579, 2.923, 19.76], [1.014, 2.038, 19.772], [-1.532, 6.486, 19.777], [-0.281, 4.25, 20.558], [3.324, 3.372, 20.515], [-3.834, 5.156, 20.565]]}}], "notes_on_the_results": {"notes": ["the search could add or remove atoms at the chemical potentials given, as if from a reservoir, and the interface energy includes what that gained; had the two crystals been their only source, with pure elements left over, the same cells would give 1.55 J/m², or less if those elements reacted in turn"]}, "run_times": ["structure search with the learned potential PET-MAD (124 atoms): 796 s on 16 vCPUs (AMD EPYC).", "r²SCAN relaxation in our DFT code (124 atoms): 467 s on 16 vCPUs (AMD EPYC).", "r²SCAN single point in our DFT code (124 atoms): 465 s on 16 vCPUs (Intel Xeon)."]}